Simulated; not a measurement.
{"formula": "Nb3Te4", "space_group": "P6_3/m", "property": "dilute substitutional solute", "of": {"solute": "Mn"}, "method": {"name": "r²SCAN+rVV10 supercell, relaxed in a fixed cell and corrected for its strain", "program": "dft", "known_error": "In pure non-magnetic metals, plain r²SCAN missed 22 measured heats of solution by 0.13 eV on average and up to 0.5, 32 changes of volume by 0.6 Å³ and up to 3.8, with transition metals' the worst, and 18 bindings with a vacancy by 0.07 eV and up to 0.2, and all three heats at saturation were 0.3 to 0.7 eV too high; no compound was checked."}, "notes": ["One atom of Mn took the place of one of Nb or Te in a supercell of 56 atoms that repeats every 10.7 Å, and the atoms were relaxed in the fixed cell. Each of three unlike sites was calculated.", "An element's sites are numbered in the order in which the structure lists them.", "The values leave out spin–orbit coupling."], "caution": "The crystal's structure or ground state is in some doubt; see the notes after the results.", "values": {"replaces": "Nb", "heat_of_solution_from_its_element_eV": 0.17, "chemical_potential_of_the_replaced_atom_for_that_heat_from_its_element_eV": -0.65, "heat_of_solution_at_saturation_eV": 0.85, "change_of_volume_Å3_per_solute_atom": 2.9, "solute_moment_μB": 3.9}, "structure": {"cell": {"a": 10.734, "c": 3.649}, "sites": [["Nb", "6h", 0.4889, 0.1018, 0.25], ["Te", "2c", "1/3", "2/3", 0.25], ["Te", "6h", 0.337, 0.2723, 0.25]], "relaxed_in": "r²SCAN+rVV10", "starting_structure": "a measured one from the Crystallography Open Database"}, "ground_state": {"method": "r²SCAN+rVV10", "program": "dft", "energy_above_hull_meV_per_atom": 0, "magnetic_order": "none"}, "notes_on_the_results": {"notes": ["Its heat of solution on Nb is 0.17 eV, counted from antiferromagnetic δ-Mn (space group Im-3m, lower in r²SCAN+rVV10 than its usual form). That is for the growth of the host that favours the solute most, with a chemical potential, counted from the element at 0 K, of −0.65 eV for Nb, in equilibrium with solid NbTe₂ from the Materials Project. The heat would be 1.95 eV on Te1 and 2.28 eV on Te2, in the growth that favours each. So those differences needn't be site preferences. The Mn prefers the site of Nb to that of Te1 by 2.13 eV where the host is grown poorest in Nb, and the site of Nb to that of Te1 by 1.30 eV where it is poorest in Te. At saturation the heat on Nb is 0.85 eV, with chemical potentials, counted from the elements at 0 K, of −0.52 eV for Mn and −0.49 eV for Nb, in equilibrium with solid MnTe from our own calculations and solid MnNb₄Te₈ (structure by analogy). That heat depends on how stable solid MnTe and solid MnNb₄Te₈ really are, for which only a predicted structure was used. The higher the heat at saturation, the less dissolves.", "With the Mn on Nb, relaxing moves the nearest atoms: 6 Te by between 0.10 Å inwards and 0.05 Å outwards; 2 Nb by 0.15 Å outwards. The Mn ends 0.12 Å off the site, and as nearest neighbours has 6 Te at 2.68 to 3.10 Å and 2 Nb at 3.03 Å. By the cell's stress and the host's bulk modulus, each atom of Mn would swell the crystal by 2.9 Å³, or 11% of a mean atom's volume. The Mn has a moment of 3.90 μB. A real solute's may fluctuate or be screened, which this calculation can't show, and its size and heat depend on it. The cell has a net moment of 2.85 μB, along the solute's. The host's largest moments, up to 0.42 μB, are on 2 Nb at 2.9 Å from the solute's site.", "On Te1 the Mn would change the volume by −6.6 Å³, has a moment of 4.26 μB, and has 6 Nb at 2.92 Å. On Te2 it would change the volume by −7.0 Å³, has a moment of 4.26 μB, and has 4 Nb at 2.84 to 3.09 Å.", "No site between the atoms was calculated. Each cell was relaxed again after the Mn had been pushed 0.3 Å off its place, so that no symmetry could hold it. That gained no more than 0.02 eV. A lower form may still have been missed. Zero-point motion and the entropy of vibrations are left out.", "The remaining notes are on the crystal's structure and ground state.", "Learned potentials relaxed some other structures of this formula and put them higher, and DFT didn't calculate them, so one may still be lower."]}, "run_times": {"this_property": ["Choice of a supercell: 2 s on 16 vCPUs (AMD EPYC).", "r²SCAN+rVV10 single point (14 atoms, 576 k-points): 27 s on 16 vCPUs (AMD EPYC).", "r²SCAN+rVV10 single point, 8 runs: from 14 s (14 atoms, 576 k-points) to 11 min (56 atoms, 144 k-points, spin-polarised) on 16 vCPUs (AMD EPYC), summing to 28 min.", "r²SCAN+rVV10 relaxation in a fixed cell, 12 runs (56 atoms, 18 k-points): from 43 s (4 steps) to 7.9 min (spin-polarised, 11 steps) on 16 vCPUs (AMD EPYC), summing to 37 min.", "Together these used 18 vCPU-hours.", "Its runs, timed or not, include those on the perfect crystal, but not any shared ones behind its elements' energies and its competing phases."]}}